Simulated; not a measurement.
{"formula": "Ba3Zn4Al4", "space_group": "I-43m", "property": "electric field gradients and quadrupole couplings", "method": {"name": "r²SCAN", "program": "dft", "known_error": "In our tests on 74 crystals, 83 quadrupole couplings of various elements lay typically 10% from the measured ones, and within 25% four times in five, though small ones can be far off."}, "notes": ["The gradients are for atoms at rest. Vzz is the tensor's principal value of largest size. A coupling is the size of eQVzz/h, for the isotope's tabulated quadrupole moment Q (Stone, IAEA, INDC(NDS)-0833, 2021)."], "caution": "Some of these results are doubtful; see the notes after them.", "structure": {"cell": {"a": 8.216}, "sites": [["Ba", "6b", 0, 0.5, 0.5], ["Zn", "8c", 0.182, 0.182, 0.182], ["Al", "8c", 0.3648, 0.3648, 0.3648]], "relaxed_in": "r²SCAN", "starting_structure": "a calculated one from the Alexandria database"}, "values": {"sites": {"Ba": {"Vzz_1e21_V_per_m2": -13.2, "asymmetry": 0.0, "isotope": "137Ba", "quadrupole_coupling_size_MHz": 75.5, "highest_NQR_line_MHz": 37.8}, "Zn": {"Vzz_1e21_V_per_m2": -1.46, "asymmetry": 0.0, "isotope": "67Zn", "quadrupole_coupling_size_MHz": 4.29, "highest_NQR_line_MHz": 1.29}, "Al": {"Vzz_1e21_V_per_m2": 0.93, "asymmetry": 0.0, "Vzz_axis": "along ⟨111⟩ (towards a neighbouring Zn)", "isotope": "27Al", "quadrupole_coupling_size_MHz": 3.28, "highest_NQR_line_MHz": 0.984}}}, "ground_state": {"method": "r²SCAN", "program": "dft", "energy_above_hull_meV_per_atom": 52, "magnetic_order": "none"}, "notes_on_the_results": {"notes": ["At Al, a coarser mesh of k-points changes the gradient by 5%.", "Among the atoms of Al, Vzz lies along 4 different directions.", "By Löwdin's projections, Al's p orbital along the axis of Vzz holds 0.81 electrons, and the two across it 0.91 each on average. These counts move charge from anions to cations, so they compare only between sites with like neighbours, and to about 0.03 electron. In our tests an imbalance of under 0.2 electron followed the gradient poorly.", "At Ba and Zn, a coarser mesh of k-points may change the gradient by up to a quarter, or by 0.04 × 10²¹ V/m² where it is small."]}, "run_times": {"this_property": ["r²SCAN single point with electric field gradients, 2 runs (11 atoms): 13 s (7×7×7 k-mesh) and 19 s (9×9×9 k-mesh) on 4 vCPUs (AMD EPYC).", "r²SCAN single point (11 atoms, 7×7×7 k-mesh): 14 s on 4 vCPUs (AMD EPYC).", "Together these used 3.1 vCPU-minutes."]}}